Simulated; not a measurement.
{"property": "XPS core-level shifts at a defect", "host": "α-quartz SiO₂", "formula": "SiO2", "space_group": "P3_221", "defect": "Ga on a site of Si next to an interstitial H", "symbol": "Ga_Si–H_i(0)", "charge": 0, "series": ["Core-level shifts of Ga in α-quartz SiO₂", "Core-level shifts of the host's atoms around a guest on a site of Si next to an interstitial H in α-quartz SiO₂"], "method": "Every value is calculated by DFT, and not measured, in the plane-wave PAW program VASP 6.6.1. The cell has 144 sites, on a lattice from r²SCAN in our DFT code, with one mean-value k-point, a cutoff of 410 eV, a finer grid for the density than usual and the PAW files Ga_d_GW, H, O and Si_GW. The start is the lowest state of this charge in an earlier search of many sites, shapes and spins, in r²SCAN and HSE06. Its relaxation is in the meta-GGA r²SCAN, as a closed shell. That state's bonds, charges and core levels are used to choose at most three atoms, within 5.5 Å of the defect. On that structure, r²SCAN, the screened hybrid HSE06 and the GGA PBEsol give each one's binding energy as the difference of two total energies (ΔSCF), without and with a whole core hole. Its electron leaves the cell, the valence electrons relax, and the atoms and the other core electrons are held. The hole has no spin, and there is no spin–orbit coupling. Such an energy holds a constant of the PAW file, so only its shift is given, from a reference in the same supercell. Our own code aligns each cell with the perfect one by its far atoms' core levels, and takes out the potential of a charged defect's images, as Kumagai and Oba's point charges (Phys. Rev. B 89, 195205) in the crystal's calculated static permittivity. Bader charges are from critic2, with the smooth valence density summed in the whole density's basins, so they can differ from all-electron ones. The warm-ups start from neutral atoms' density, which in a charged cell draws a harmless warning from VASP's mixer (BRMIX).", "definitions": "A positive shift is to a higher binding energy. It's that between two peaks of one sample, with one Fermi level, in the limit of few defects. A defect that moves the Fermi level also moves all the peaks together, which isn't counted. A charged defect's own potential is counted, with no screening by free carriers or by a nearby defect of the other sign. The initial-state part is from the Kohn–Sham core level in the ground state, and the screening part is the rest, which is negative where the electrons screen the hole better than at the reference. The final state is the one that an SCF with a closed shell reached, and there are no satellites, widths or intensities. Few atoms lie beside a dilute defect, so a shift doesn't show that its peak could be seen. A small v is a vacancy.", "lab_check": "This method missed its lab check, whose mark was a mean miss of 25%. On 36 shifts of a host's atom with one or two known bonds changed, r²SCAN's mean miss was 0.63 eV, or 56% of the measured shifts' mean size (59% in HSE06 and 52% in PBEsol). Of the 34 that were measured at 0.3 eV or more, it gave 33 the right sign and 1 almost no shift, but it gave the smaller shift of Si–H in silicon the wrong sign. All are lines of O, C, Si, Ge or As, so no metal's line was checked, and none was measured at a lone defect in a bulk crystal. They are of the same bond at a surface, at an interface or in a film, where its strain, screening and charge differ. Our shift was too large in 13 of the 14 where our defect was charged (mostly O–H), and too small in 15 of the 22 where it was neutral. On 6 shifts between two forms of a guest, mostly in heavily doped or implanted samples, r²SCAN's mean miss was 2.55 eV (89%), with every sign right. Most of that miss is from two shifts in SiO₂ between forms of opposite charge, which it made about 2.5 times too large.", "known_error": "In our tests in r²SCAN, a cell about twice as large moved 35 shifts at 16 charged defects by a mean 0.02 eV (1.5% of their mean size) and at most 0.08, and 12 shifts at 6 neutral ones by a mean 0.04 eV (6%) and at most 0.15, at a deep defect in silicon. A cutoff of 600 eV with harder PAW files for the light elements moved 20 shifts by a mean 0.01 eV (0.7%). Like atoms' core levels in the perfect cells differ by up to 0.04 eV, and mostly by under 0.01, so a shift of under 0.1 eV means little. Searching 61 defects again, with three times the random moves, found a lower state at 7 of their 183 stable charges (4%).", "notes": ["H has no core level."], "lines": [{"line": "Ga 2p", "atom": "Ga1", "which": "the defect's own Ga", "neighbours_in_r²SCAN": "4 O at 1.77 to 1.99 Å", "Bader_charge_in_r²SCAN_e": 1.99, "against": "the line of Ga_Si(-1) in the same crystal", "shift_eV": {"r²SCAN": 1.75, "HSE06": 1.77, "PBEsol": 1.69}, "agreement_between_methods": "The three methods agree on the sign. They span 0.08 eV, or 5% of their mean size.", "parts_in_r²SCAN_eV": {"initial_state": 1.75, "screening": 0.0}, "alignment_and_images_included_in_r²SCAN_eV": 0.75, "reference_sites_in_r²SCAN": [{"neighbours": "4 O at 1.81 to 1.82 Å", "Bader_charge_e": 2.0}]}, {"line": "O 1s", "atom": "O3", "which": "an O that is bonded to H, and is on or near a site of its own, 1.0 Å from the nearest part of the defect", "neighbours_in_r²SCAN": "1 H at 0.98 Å, 1 Si at 1.68 Å and 1 Ga at 1.99 Å", "Bader_charge_in_r²SCAN_e": -1.45, "against": "the line of O in the perfect crystal", "shift_eV": {"r²SCAN": 1.75, "HSE06": 1.8, "PBEsol": 1.65}, "agreement_between_methods": "The three methods agree on the sign. They span 0.15 eV, or 9% of their mean size.", "parts_in_r²SCAN_eV": {"initial_state": 1.72, "screening": 0.03}, "alignment_and_images_included_in_r²SCAN_eV": 0.01, "reference_sites_in_r²SCAN": [{"neighbours": "2 Si at 1.61 to 1.62 Å", "Bader_charge_e": -1.63}]}, {"line": "O 1s", "atom": "O4", "which": "of the O at and around the defect, the one with the largest negative initial-state shift, which is on or near a site of its own, 1.8 Å from the nearest part of the defect", "neighbours_in_r²SCAN": "1 Si at 1.59 Å and 1 Ga at 1.77 Å", "Bader_charge_in_r²SCAN_e": -1.48, "against": "the line of O in the perfect crystal", "shift_eV": {"r²SCAN": -1.11, "HSE06": -1.1, "PBEsol": -1.05}, "agreement_between_methods": "The three methods agree on the sign. They span 0.06 eV, or 6% of their mean size.", "parts_in_r²SCAN_eV": {"initial_state": -0.7, "screening": -0.41}, "alignment_and_images_included_in_r²SCAN_eV": 0.01, "reference_sites_in_r²SCAN": [{"neighbours": "2 Si at 1.61 to 1.62 Å", "Bader_charge_e": -1.63}]}], "structure_in_r²SCAN": {"shape": "One Ga lies on a 4-fold site of Si, with 4 O at 1.77 to 1.99 Å. One H lies between the sites, with 1 O at 0.98 Å. Those two atoms are 2.48 Å apart.", "largest_force_eV_per_Å": 0.03, "triplet_above_the_closed_shell_at_this_structure_and_k_point_eV": 6.57, "nearest_and_most_shifted_atoms": {"columns": "atom, x, y and z (Å from the defect's middle), Bader charge (e), and initial-state shift (eV; Ga 2p, O 1s and Si 2p) from its own site in the perfect crystal, or for one of the defect's own atoms from its reference", "rows": ["Ga1 0.599 0.949 -0.533 +1.99 +1.75", "H2 -0.598 -0.948 0.533 +0.69 –", "O3 -0.609 0.010 0.748 -1.45 +1.72", "O4 2.149 1.208 0.280 -1.48 -0.70", "O5 -0.266 2.455 -0.899 -1.48 -0.65", "O6 0.480 -0.331 -1.775 -1.48 -0.67", "O7 -0.564 -3.007 0.314 -1.63 +0.46", "Si8 -2.067 0.520 1.405 +3.25 +0.55", "O9 -2.649 -0.822 2.051 -1.63 +0.33", "O10 -2.512 -2.002 -1.040 -1.63 +0.19", "O11 0.596 -2.570 2.584 -1.63 +0.13", "Si12 -1.984 -3.381 -0.392 +3.26 +0.27", "Si13 0.478 -3.656 1.397 +3.26 +0.19", "Si14 -1.079 2.929 -2.191 +3.25 -0.45", "Si15 1.493 -1.449 -2.285 +3.25 -0.46", "O16 -2.994 1.073 0.220 -1.63 +0.30", "Si17 3.045 0.577 1.432 +3.25 -0.45"]}, "references": {"Ga_Si(-1)": "One Ga lies on a 4-fold site of Si, with 4 O at 1.81 to 1.82 Å."}, "primitive_cell_Å": ["4.9192 0.0000 0.0000", "-2.4596 4.2602 0.0000", "0.0000 0.0000 5.4160"], "supercell_matrix": [[-2, 1, 0], [-2, -3, 0], [2, 1, 2]], "nearest_image_Å": 13}, "run_times": ["r²SCAN relaxation in VASP, with core levels and a triplet's single point, 2 runs (144 to 145 atoms): 904 to 1,478 s each on 16 vCPUs (AMD EPYC).", "r²SCAN relaxation of the perfect cell in VASP, with core levels (144 atoms): 308 s on 16 vCPUs (AMD EPYC).", "r²SCAN single point in VASP, and its Bader charges in critic2, 3 runs (144 to 145 atoms): 293 to 444 s each on 16 vCPUs (AMD EPYC).", "r²SCAN single points without a core hole and with each, in VASP, from a semilocal warm-up, 3 runs (144 to 145 atoms): 243 to 672 s each on 16 vCPUs (AMD EPYC).", "HSE06 single point without a core hole, in VASP, from a semilocal warm-up, 3 runs (144 to 145 atoms): 655 to 909 s each on 16 vCPUs (AMD EPYC, Intel Xeon).", "HSE06 single point with a core hole, in VASP, from a semilocal warm-up, 5 runs (144 to 145 atoms): 628 to 1,130 s each on 16 vCPUs (AMD EPYC, Intel Xeon).", "PBEsol single points without a core hole and with each, in VASP, from a semilocal warm-up, 3 runs (144 to 145 atoms): 176 to 258 s each on 16 vCPUs (AMD EPYC, Intel Xeon).", "PBEsol single point without a core hole, in VASP, from a semilocal warm-up (144 atoms): 79 s on 16 vCPUs (Intel Xeon)."]}